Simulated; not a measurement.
{"property": "core-level binding energies and their shifts (XPS)", "surface": "bare Mo(110)", "species": "SiMe3Cl (chlorotrimethylsilane), adsorbed whole. Its Cl is bonded to 1 Mo of the surface.", "structure_from": "r²SCAN+rVV10 in our DFT code relaxed it, after a search with a learned potential. It's the lowest structure found in which the adsorbate stays whole, but the search also met a lower product of a reaction. In that functional it lies at -0.80 eV from the clean slab and the free adsorbate.", "series": ["Core levels after adsorption of trimethylsilyl compounds, Me3SiX, on bare Mo(110), changing the group X", "Core levels after adsorption of the methylchlorosilanes on bare Mo(110), changing the number of Cl", "Core levels after adsorption of SiMe3Cl on the close-packed faces of bare metals, changing the metal", "Core levels after adsorption of SiMe3Cl on the metals, nitrides and oxides that meet in selective deposition, changing the surface"], "slab": "The slab was cut from the bulk crystal, with 4 atomic layers. The lowest 2 are held at the bulk's places. Here its cell has 64 Mo, Si, 3 C, 9 H and Cl in all, on 1.12 nm², which makes 0.89 of the added species per nm².", "definition": "A binding energy is the energy that takes one electron out of that atom's core shell, with the other electrons relaxed and the nuclei held, as in the main line of an X-ray photoelectron spectrum (XPS). It counts from the Fermi level. For a shift from a gas, the clean face's work function is added. A shift is this line less the other, so that a positive one is a higher binding energy. Its initial-state part is the change in the depth of the shell's Kohn–Sham level without a hole, and its final-state part is the rest, which is negative where the hole is better screened. Satellites, multiplets and vibrations are left out.", "method": "Plane-wave PAW DFT in VASP 6.6.1, in r²SCAN, RPBE and PBEsol, all on that one structure, with a cutoff of 450 eV, real-space projectors, Gaussian smearing of 0.15 eV, a Γ-centred 3×3 mesh, and the Coulomb kernel cut off across the vacuum. The PAW files are Mo_sv, Si_GW, C, H and Cl_GW. Each energy is the difference of two self-consistent total energies, with and without the hole (ΔSCF). The hole is spherical and has no spin, and the rest of the core is frozen. The runs have no spin. The electron goes to the Fermi level. Our own classical correction, for a charge and its mirror image with the calculated dipole, takes out the repulsion of the hole's periodic images. Charges are Bader's, from critic2, and count the hole's own. They're only a rough guide to a shift, since a hole makes its atom's basin swell, and the border between two atoms of one element moves easily. So a species' gain of Bader electrons overstates what the hole draws from the slab, most of all where its atom is bonded to the surface. A bond here is a distance within about 0.4 Å of the sum of two covalent radii.", "scale": "The calculation gives only differences, so each functional is made to match one measured line of each element, which no shift depends on: Si 2p3/2 at 107.1 eV in SiH4 gas (our estimate from the 107.3 eV that Ozaki et al., 2016 give for Si 2p, which we take for the doublet's centre); Cl 2p3/2 at 207.39 eV in HCl gas (as given by Beach, 1985); C 1s at 290.84 eV in CH4 gas (as given by Wang and Chong, 2025); Mo 3d5/2 at 227.9 eV from the Fermi level in molybdenum (as given by the X-Ray Data Booklet).", "known_errors": "Our lab check was on faces of metals, clean and with atoms or small molecules. r²SCAN missed 19 measured shifts of the substrate's own top atoms by 0.07 eV on average, or 20% of their mean size (RPBE by 0.06 eV and PBEsol by 0.06 eV), and by 0.1 at most, and had the right sign in 15 of the 15 of 0.2 eV or more. It missed 34 binding energies by 0.20 eV on average, or 0.05% (RPBE by 0.26 eV and PBEsol by 0.27 eV), and by 0.7 at most. In a change of those from one species or surface to another it missed by 0.29 eV, or 23% of the changes' mean size. That met our own marks. It had no case like this one, with such a species on this sort of substrate, so these values' errors may be larger. On the molecules by which we chose the PAW files, r²SCAN's shifts differed on average from those of all-electron PySCF, whose whole core relaxes, by 0.18 eV for Si (7%; 6 molecules; 0.11 eV in the final-state part alone), 0.09 eV for Cl (3%; 7 molecules; 0.03 eV in the final-state part alone), 0.05 eV for C (1%; 10 molecules; 0.03 eV in the final-state part alone) and 0.17 eV for Mo (3%; 4 molecules; 0.04 eV in the final-state part alone). In tests on Al, Cu or Ru, a line moved by 0.02 eV on average and 0.07 at most with the holes twice as far apart, at the same coverage (6 holes, in PBEsol); by 0.01 eV on average and 0.02 at most with a finer k-mesh (6 holes, in PBEsol); by 0.04 eV on average and 0.14 at most with a cutoff of 600 eV and exact projectors (6 holes, in r²SCAN). At the top of a tall species the holes' distance moved one by 0.11 eV. No thicker slab of a metal was tested. No shift of a surface species from a free molecule was checked against measurements, and such a one also has the error of the face's vacuum level. The lines are for this coverage, and include the field of the species in the other cells. In three PBEsol tests outside metals, a quarter of the coverage moved a line by 0.14 to 0.37 eV, or 14 to 27% of the species' change to the vacuum level. A line also depends on its structure: bonds 0.02 Å shorter moved one molecule's Hf 4f by 0.22 eV.", "substrate": {"about": "Its own lines are of a hole in a supercell of 64 atoms of the bulk crystal, at the slab's calculated lattice. The scales' crystals have lattices of their own, so even a pure metal's line can differ a little from the one that sets its scale.", "binding_energy_eV": {"Mo 3d5/2": {"r²SCAN": 227.9, "RPBE": 227.9, "PBEsol": 227.9}}, "clean_face's_work_function_eV": {"r²SCAN": 4.63, "RPBE": 4.45, "PBEsol": 4.74}, "work_function_with_the_species_in_r²SCAN_eV": 3.5}, "lines": [{"line": "Si 2p3/2", "atom": "Si1", "which_is": "Si in SiMe3Cl, bonded to 3 C and Cl", "atoms_like_it_with_itself": 1, "bond_lengths_ang": {"C": [1.85, 1.85, 1.86], "Cl": [2.14]}, "height_over_the_clean_face's_outermost_heavy_atom_ang": 4.0, "binding_energy_eV": {"r²SCAN": 101.57, "RPBE": 101.45, "PBEsol": 101.4}, "shifts": [{"from": "free SiMe3Cl's Si bonded to 3 C and Cl", "eV": {"r²SCAN": -0.71, "RPBE": -0.91, "PBEsol": -0.76}, "initial-state_part_in_r²SCAN_eV": 1.36, "final-state_part_in_r²SCAN_eV": -2.07}], "in_r²SCAN": {"bader_charge_without_and_with_the_hole_e": [2.78, 1.76], "species'_gain_of_bader_electrons_with_the_hole": 0.56, "correction_for_the_hole's_images_already_included_eV": -0.07}}, {"line": "Cl 2p3/2", "atom": "Cl2", "which_is": "Cl in SiMe3Cl, bonded to Si, and to Mo of the surface", "atoms_like_it_with_itself": 1, "bond_lengths_ang": {"Si": [2.14], "surface Mo": [2.65]}, "height_over_the_clean_face's_outermost_heavy_atom_ang": 2.7, "binding_energy_eV": {"r²SCAN": 200.1, "RPBE": 200.06, "PBEsol": 200.0}, "shifts": [{"from": "free SiMe3Cl's Cl bonded to Si", "eV": {"r²SCAN": -0.59, "RPBE": -0.76, "PBEsol": -0.59}, "initial-state_part_in_r²SCAN_eV": 1.96, "final-state_part_in_r²SCAN_eV": -2.55}], "in_r²SCAN": {"bader_charge_without_and_with_the_hole_e": [-0.79, -0.15], "species'_gain_of_bader_electrons_with_the_hole": 0.36, "correction_for_the_hole's_images_already_included_eV": -0.04}}, {"line": "C 1s", "atom": "C3", "which_is": "C in SiMe3Cl, bonded to 3 H and Si", "atoms_like_it_with_itself": 3, "bond_lengths_ang": {"H": [1.09, 1.09, 1.1], "Si": [1.85]}, "height_over_the_clean_face's_outermost_heavy_atom_ang": 3.5, "binding_energy_eV": {"r²SCAN": 284.46, "RPBE": 284.47, "PBEsol": 284.4}, "shifts": [{"from": "free SiMe3Cl's C bonded to 3 H and Si", "eV": {"r²SCAN": -1.05, "RPBE": -1.19, "PBEsol": -1.06}, "initial-state_part_in_r²SCAN_eV": 1.19, "final-state_part_in_r²SCAN_eV": -2.24}], "in_r²SCAN": {"bader_charge_without_and_with_the_hole_e": [-0.77, -1.46], "species'_gain_of_bader_electrons_with_the_hole": 0.36, "range_of_the_like_atoms'_initial-state_shifts_from_this_one_eV": [-0.09, 0.06], "correction_for_the_hole's_images_already_included_eV": -0.07}}, {"line": "Mo 3d5/2", "atom": "Mo4", "which_is": "surface Mo bonded to 10 Mo, and to Cl of the species", "atoms_like_it_with_itself": 1, "bond_lengths_ang": {"Mo": "2.72 to 3.17", "species Cl": [2.65]}, "height_over_the_clean_face's_outermost_heavy_atom_ang": 0.1, "binding_energy_eV": {"r²SCAN": 227.78, "RPBE": 227.75, "PBEsol": 227.77}, "shifts": [{"from": "the substrate's own line", "eV": {"r²SCAN": -0.12, "RPBE": -0.15, "PBEsol": -0.13}, "initial-state_part_in_r²SCAN_eV": 0.03, "final-state_part_in_r²SCAN_eV": -0.15}], "in_r²SCAN": {"bader_charge_without_and_with_the_hole_e": [0.09, -0.33], "correction_for_the_hole's_images_already_included_eV": 0.0}}], "agreement_of_the_functionals": {"shifts_whose_sign_they_agree_on": 4, "shifts_whose_sign_they_disagree_on": 0, "their_mean_span": "0.13 eV, or 22% of the shifts' mean size"}, "clean_face's_top_atoms'_binding_energies_in_r²SCAN_eV": ["Mo bonded to 10 Mo, 0.0 Å deep: 227.71", "Mo bonded to 14 Mo, 2.1 Å deep: 228.03"], "structure": {"about": "In Å, with z along the outward normal. The atoms with lines are numbered, and the rest of the species and the slab's nearest atoms follow.", "cell_ang": [[10.891, 0.0, 0.0], [-3.63, 10.268, 0.0], [0.0, 0.0, 24.0]], "atoms": ["Si1 0.00 0.00 0.00", "Cl2 1.50 0.85 -1.27", "C3 -0.31 -1.75 -0.53", "Mo4 1.27 0.72 -3.91", "C 0.80 0.09 1.67", "H 0.12 -0.28 2.44", "H 1.71 -0.51 1.71", "H 1.06 1.12 1.93", "H -0.83 -2.29 0.26", "H -0.96 -1.78 -1.42", "H 0.62 -2.28 -0.77", "C -1.49 1.08 -0.14", "H -1.91 1.06 -1.16", "H -2.27 0.73 0.54", "H -1.26 2.12 0.10", "Mo -0.55 -1.87 -3.99", "Mo 0.36 -0.57 -6.13", "Mo 2.18 2.00 -6.13", "Mo 0.36 3.30 -4.01", "Mo 2.19 -1.87 -4.02", "Mo -1.47 0.72 -4.02", "Mo 4.01 0.72 -4.01", "Mo -0.53 1.99 -6.12", "Mo 3.08 -0.56 -6.12", "Mo 3.10 3.30 -4.00", "Mo -3.28 -1.85 -4.00"]}, "run_times": ["the ground state of a slab in VASP, in PBEsol and then RPBE and then r²SCAN (78 atoms): 1,864 s on 16 vCPUs (AMD EPYC).", "a core hole of a slab in VASP, in PBEsol and then RPBE and then r²SCAN, 4 runs (78 atoms): 1,962 to 5,590 s each on 16 vCPUs (AMD EPYC, Intel Xeon)."]}